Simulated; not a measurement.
{"formula": "EuAu2GeSi", "space_group": "I4mm", "property": "relaxed structure and formation energy", "method": {"name": "r²SCAN", "program": "our DFT code", "known_error": "On alloys and other crystals with few anions or none in our tests, it missed measured formation enthalpies by 0.05 eV per atom and volumes by 1.5% on average. Its competing phases and elements may have used any of our builds. Put on one zero, their energies agreed within 0.13 meV per atom in nine of ten, but about one magnetic run in fifty ended in another state."}, "notes": ["A learned potential took the relaxation's first steps, and DFT finished it. No distortion of lower symmetry was looked for, except any that an order of spins or orbitals brings, so the crystal may be unstable against one.", "The values with spin–orbit coupling rest on a further run, with no atom moved and the spins started along c. All the others leave it out. In our tests on six compounds, our DFT code and VASP differed by 0.01 eV per atom on average in the coupling's effect on the formation energy.", "The hull is built from a list of measured and predicted phases of these elements, in the same method. Most of those were relaxed by a learned potential and then loosely by DFT, which in a few left the potential's cell as it was.", "In our tests the cohesive energies of 22 transition metals missed by 0.4 eV per atom on average, and a compound carries its elements' errors in proportion.", "The states at the Fermi level are averaged over about 0.1 eV.", "Our list of phases has no other structure of this formula, so none was compared.", "r²SCAN puts Eu's filled 4f levels too high, which narrows the gap of a compound of divalent Eu or closes it, and its volume can be 5% too small.", "r²SCAN can choose the wrong magnetic order in a metal."], "structure": {"cell": {"a": 4.408, "c": 10.279}, "sites": [["Eu", "2a", 0, 0, 0], ["Au", "4b", 0, 0.5, 0.2446], ["Ge", "2a", 0, 0, 0.3909], ["Si", "2a", 0, 0, 0.6236]], "relaxed_in": "r²SCAN", "before_relaxation": {"source": "a calculated one from the Open Quantum Materials Database", "space_group": "I4mm", "cell": {"a": 4.456, "c": 10.213}, "sites": [["Eu", "2a", 0, 0, 0], ["Au", "4b", 0, 0.5, 0.2439], ["Ge", "2a", 0, 0, 0.3892], ["Si", "2a", 0, 0, 0.6238]]}}, "values": {"formation_energy_eV_per_atom": -0.563, "energy_above_hull_meV_per_atom": 0, "cohesive_energy_eV_per_atom": 4.08, "band_gap_eV": 0.0, "states_at_fermi_level_per_eV_per_atom": 0.47, "unenhanced_sommerfeld_coefficient_mJ_per_K2_per_mol_of_atoms": 1.1, "density_g_per_cm3": 10.75, "volume_Å3_per_atom": 19.98, "magnetic_order": "antiferromagnetic", "kind_of_order_is_decided_in_this_method": true, "net_moment_μB_per_formula_unit": 0.0, "formation_energy_with_spin_orbit_eV_per_atom": -0.58, "band_gap_with_spin_orbit_eV": 0.0, "states_at_fermi_level_with_spin_orbit_per_eV_per_atom": 0.6, "dimensions_of_bonding": 3, "is_polar": true, "nearest_neighbours_Å": {"Ge–Si": 2.39, "Au–Si": 2.53, "Eu–Ge": 3.31}, "neighbours": {"Eu": "4 Ge at 3.31 Å, 8 Au (4 at 3.34 and 4 at 3.43 Å) and 4 Si at 3.37 Å [1 more Si at 3.87 Å]", "Au": "2 Si at 2.53 Å, 2 Ge at 2.67 Å, 4 Au at 3.12 Å and 4 Eu (2 at 3.34 and 2 at 3.43 Å)", "Ge": "1 Si at 2.39 Å, 4 Au at 2.67 Å and 4 Eu at 3.31 Å", "Si": "1 Ge at 2.39 Å, 4 Au at 2.53 Å and 4 Eu at 3.37 Å [1 more Eu at 3.87 Å]"}, "lowest_mixture_of_other_formulas": [{"formula": "EuAu2Ge2", "space_group": "I4/mmm", "share_of_atoms": 0.5, "formation_energy_eV_per_atom": -0.538, "structure_is_from": "the Materials Project"}, {"formula": "EuAu2Si2", "space_group": "I4/mmm", "share_of_atoms": 0.5, "formation_energy_eV_per_atom": -0.584, "structure_is_from": "the Materials Project"}], "energy_above_that_mixture_meV_per_atom": -2}, "notes_on_the_results": {"notes": ["The formation energy is relative to distorted bcc Eu (antiferromagnetic in r²SCAN), fcc Au, diamond Ge and diamond Si."]}, "run_times": {"relaxation_and_ground_state": ["The learned potential PET-OMat, first guess at the structure, which DFT may not use (5 atoms): 8 s on 4 vCPUs (Intel Xeon).", "Our DFT code, r²SCAN single point, 9 runs (spin-polarised): from 11 s (5 atoms, 5×5×5 k-mesh) to 65 s (10 atoms, 216 k-points, light settings) on 4 vCPUs (Intel Xeon), summing to 5.0 min.", "Our DFT code, r²SCAN single point, 2 runs (10 atoms, spin-polarised): 14 s (512 k-points) and 26 s (256 k-points, light settings) on 16 vCPUs.", "Our DFT code, r²SCAN relaxation (5 atoms, 400 k-points, spin-polarised, 6 steps): 75 s on 4 vCPUs (Intel Xeon).", "Our DFT code, r²SCAN relaxation, 3 runs (spin-polarised, 5 steps): from 21 s (5 atoms, 864 k-points) to 85 s (10 atoms, 512 k-points) on 16 vCPUs (Intel Xeon), summing to 2.1 min.", "Our DFT code, r²SCAN single point with band energies (10 atoms, 512 k-points, bands at 315 k-points, spin-polarised): 1.8 min on 16 vCPUs (Intel Xeon).", "Our DFT code, r²SCAN single point with density of states (10 atoms, 98 k-points, 784-point k-mesh for the density of states, spin-polarised): 47 s on 16 vCPUs (Intel Xeon).", "Our DFT code, r²SCAN+SOC single point with density of states (10 atoms, 98 k-points, 784-point k-mesh for the density of states): 87 s on 16 vCPUs (Intel Xeon).", "Together these used 2.2 vCPU-hours."]}}